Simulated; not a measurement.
{"formula": "PrFe4P12", "space_group": "Im-3", "property": "relaxed structure and ground state", "method": {"name": "r²SCAN0", "program": "our DFT code", "in_general": "The crystal is relaxed with density functional theory in our DFT code, a plane-wave PAW code, using r²SCAN0, a hybrid of r²SCAN with a quarter of exact exchange, with spin. DFT starts from a learned potential's guess (PET-MAD or PET-OMat) where that lies near the starting structure, and from the starting structure too where the guess goes far. A few collinear magnetic orders are tried wherever a moment survives, and the relaxation keeps the starting symmetry unless such an order lowers it. All this is at 0 K, for perfectly ordered crystals, without zero-point energy, spin–orbit coupling, a Hubbard U or long-range dispersion forces. Here r²SCAN relaxes each crystal first and searches its magnetic orders. r²SCAN0 then relaxes it again on a coarser k-mesh, and its energy is corrected to the usual mesh by the change that r²SCAN shows between the two. In HSE06, where we tested it, that leaves an error of about 2 meV per atom in an insulator, and up to 20 in a metal. Where both functionals give a crystal no moments and a gap of over 0.15 eV, and r²SCAN shows that the coarser mesh displaces its structure, that is corrected in the same way.", "caveats": ["Holding 4f in the core can leave false steps in formation energy against La and Lu, which keep it in the valence. We haven't measured them in r²SCAN0. A frozen 4f shell overstates the lanthanides' contraction. In our r²SCAN tests against measured cells, insulators' volumes were typically 2% too large with Pr or Nd and 1 to 2% too small with Dy to Tm, against 0.5% too large with Y, La or Lu.", "Our PAW files hold the 4f electrons of Pr in the core, as those of a trivalent ion, so its 4f moments and levels are left out unless a method treats that shell by name."]}, "notes": ["Pr is calculated as trivalent, with its 4f electrons held in the core, so their moment and levels are left out. Its PAW file is pslibrary's, regenerated by Quantum ESPRESSO 7.5's atomic code with an added f projector that was set by agreement with VASP.", "Holding 4f in the core can leave false steps in formation energy against La and Lu, which keep it in the valence. We haven't measured them in r²SCAN0. A frozen 4f shell overstates the lanthanides' contraction. In our r²SCAN tests against measured cells, insulators' volumes were typically 2% too large with Pr or Nd and 1 to 2% too small with Dy to Tm, against 0.5% too large with Y, La or Lu.", "r²SCAN0 began from r²SCAN's result, and ran on a coarser k-mesh. Its energy is corrected to the usual mesh by the change that r²SCAN shows between the two, which in a metal leaves it uncertain by 5 to 20 meV per atom."], "caution": "Some of these results are doubtful; see the notes after them.", "structure": {"cell": {"a": 7.754}, "sites": [["Pr", "2a", 0, 0, 0], ["Fe", "8c", 0.25, 0.25, 0.25], ["P", "24g", 0, 0.1488, 0.3549]], "relaxed_in": "r²SCAN0", "starting_structure": "a measured one from the Crystallography Open Database", "before_relaxation": {"space_group": "Im-3", "cell": {"a": 7.813}, "sites": [["Pr", "2a", 0, 0, 0], ["Fe", "8c", 0.25, 0.25, 0.25], ["P", "24g", 0, 0.1508, 0.3521]]}}, "values": {"volume_Å3_per_atom": 13.71, "density_g_per_cm3": 5.24, "formation_energy_eV_per_atom": -0.326, "band_gap_eV": 0.0, "magnetic_order_without_4f_moments": "ferromagnetic", "net_spin_moment_without_4f_moments_μB_per_formula_unit": 0.59, "largest_atomic_spin_moment_without_4f_moments_μB": 0.22}, "measured": ["Measured at an unlisted temperature: a = 7.813 Å (Journal of Alloys and Compounds 323, 516, 2001; COD 1526596). The relaxed volume is 2.2% smaller. In the measured cell, the relaxed fractional coordinates put every atom within 0.03 Å of its measured place."], "notes_on_the_results": {"notes": ["Relaxed PrFe₄P₁₂: space group Im-3, 17 atoms in the primitive cell, 13.71 Å³ per atom, 5.24 g/cm³", "Neighbours: Pr has 12 P at 2.98 Å and 8 Fe at 3.36 Å [distorted PrP₁₂ icosahedron]. Fe has 6 P at 2.24 Å and 2 Pr at 3.36 Å [FeP₆ octahedron, angles 82 to 98°]. P has 2 Fe at 2.24 Å, 2 P at 2.25 and 2.31 Å and 1 Pr at 2.98 Å. The shortest Fe–Fe distance is 3.88 Å.", "Formation energy: −0.326 eV per atom, from double hcp Pr (space group P6_3/mmc), ferromagnetic bcc Fe (space group Im-3m) and black P (space group Cmce; measured enthalpies start from red P or else from white P, which lies higher).", "Magnetism: ferromagnetic, with a net moment of 0.59 μB per formula unit (μ₀M = 0.030 T). The moments within atomic spheres, whose radii are about 0.4 of each atom's shortest bond and so grow with it, are Pr −0.07, Fe 0.22 μB. Pr's 4f moment is left out, since its 4f electrons are held in the core. r²SCAN gives smaller moments or none. These came from a start with parallel high spins in r²SCAN0, which ended 5 meV per atom below its run from r²SCAN's state, before any atom moved. Opposed spins of that size weren't tried, so they may lie lower.", "A second start, with a U on the open shells, didn't converge in at least one of the states that were compared. So a lower state may have been missed, which can lie 0.2 eV per atom below this one.", "r²SCAN had relaxed the crystal to 13.95 Å³ per atom.", "Band gap (r²SCAN0): none, so it is a metal."]}, "run_times": {"this_calculation": ["Our DFT code, r²SCAN single point, 11 runs (17 atoms): from 11 s (4×4×4 k-mesh, spin-polarised) to 77 s (108 k-points, spin-polarised, light settings) on 4 vCPUs (Intel Xeon), summing to 5.7 min.", "Our DFT code, r²SCAN single point, 4 runs (spin-polarised): from 12 s (17 atoms, 8×8×8 k-mesh) to 42 s (34 atoms, 54 k-points, light settings) on 16 vCPUs, summing to 97 s.", "Our DFT code, r²SCAN relaxation, 4 runs (17 atoms, 6×6×6 k-mesh, spin-polarised): from 16 s (5 steps) to 65 s (7 steps) on 16 vCPUs (Intel Xeon), summing to 2.6 min.", "Our DFT code, r²SCAN single point (34 atoms, 54 k-points, spin-polarised, light settings): 26 s on 16 vCPUs (AMD EPYC).", "Our DFT code, r²SCAN0 single point, 2 runs (17 atoms, 4×4×4 k-mesh): 1.7 min and 3.9 min (spin-polarised) on 16 vCPUs (Intel Xeon).", "Our DFT code, r²SCAN0 single point, with its SCF unconverged, 2 runs (17 atoms, 4×4×4 k-mesh, spin-polarised): 48 s to 2.5 min each on 16 vCPUs.", "Our DFT code, r²SCAN0 relaxation, 2 runs (17 atoms, 4×4×4 k-mesh, 6 steps): 4.4 min and 9.3 min (spin-polarised) on 16 vCPUs.", "Together these used 7.7 vCPU-hours."]}}